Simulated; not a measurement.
{"what": "The passage of one V atom through monolayer InSe with no defect.", "series": ["Metals through monolayer InSe with no defect (the metal changes)", "V through openings in monolayer InSe (the opening changes)", "V through sheets with no defect (the sheet changes)"], "method": "Plane-wave PAW DFT in our DFT code, with a smooth cutoff about 450 eV, Gaussian smearing of 0.01 eV, a dipole correction and a search for lower electronic states at each minimum and top. Structures, and every value that names no other method, are from r²SCAN+rVV10 on Γ alone, at its own lattice constant. The values of HSE06+rVV10, rev-vdW-DF2, RPBE are single points at those structures, and not their own minima or saddles. HSE06's rVV10 has our DFT code's own fitted damping. RPBE has no dispersion. Each value under energies includes the change that r²SCAN+rVV10 gave on a Γ-centred 3×3 k-mesh. The periodic cell is neutral, with one guest, and the sheet free-standing, with no substrate, metal film or field. Energies are static, with no zero-point or thermal terms, and with collinear spin and no spin–orbit coupling.", "search": "The learned potential PET-MAD-S 1.6 proposed the structures: it dropped the atom on up to ten spots of each face (or of one, where they're alike) and put it at 16 random places in the sheet, all within 2.9 Å of the cell's middle, and relaxed 6 ways through, of which 3 had their minima relaxed in DFT. The minima and tops given here were then relaxed in r²SCAN+rVV10, with every atom free and the cell fixed, the tops by a climbing elastic band. The atom was also dropped on any of the usual sites that those lacked in r²SCAN+rVV10 itself. The path is the lowest over all those hops, which may be joined through copies by symmetry. Hops that looked far lower than the highest weren't climbed. No path was tried on which the atom stays behind in place of one of the sheet's, so a lower route may exist.", "lab_check": "The barriers are unchecked, as we found no measured one for a metal's passage through a known opening. Against related measurements, mostly on supported sheets or bulk crystals, r²SCAN+rVV10 missed two of our marks. Taking a top under the free atom's energy plus 0.3 eV as passable, it gave 4 of 5 reported outcomes (3 of them inferred with DFT's help), but not the only one that was blocked, Au at bilayer silica. For K on graphene it gave a binding 46% (0.46 eV) stronger, and a height just over 7% lower, than those on graphite, against marks of 25% and 7%. It met our marks on 6 bond lengths in graphene's holes (1.2% off on average; 4 are EXAFS fits of N-doped carbon powders) and on adatoms' sites and magnetism (5 of 6 right, but not Co's site).", "known_errors": "The search can miss a lower path or minimum. A second one, with other random starts and twice the effort, moved 5 of 58 random cases' barriers by over 0.1 eV: one down by 0.4 eV (53%), and four up by 8 to 14%. Another learned potential led DFT to a barrier over 0.1 eV lower in 2 of 27 (by 4 to 5%), and to such a deeper minimum in 1 of 28 (by 7% of its binding). Cells about twice as large moved 10 barriers by 0.05 eV on average (1.5% of their mean, but 45% of the smallest), and their binding energies by up to 7%, though the cases that depend most on the k-mesh weren't among them. In 4 cases VASP, on the same structures, differed by up to 0.02 eV in the barrier (at most 8%) and up to 0.13 eV in the binding energy (29% of that one).", "definitions": "A minimum counts if the guest has pulled none of the sheet's atoms from its place, or else only where no other was found. A landing is the lowest such one that an atom dropped from that side relaxed into, which can lie within the sheet, or at which the proposed paths stopped at over 3.2 Å from the middle on that side, if the way from there has the same top. A barrier is the path's top over that landing, so it leaves out the energy to get away again afterwards. The binding energy is the free atom's and the empty sheet's, less that of the deepest minimum that counts, which needn't lie on the path. A height is over the sheet's middle plane, as that lies about the atom. The solid metal is bcc V. An atom is out of its place if it has lost over half of its bonds or, except at a landing, if the guest has taken its site. Such exchanges weren't searched for, and can lie much deeper.", "empty_sheet": {"cell": "In32Se32", "unstrained_lattice_constant_A": 4.007, "faces_are_alike": true, "widest_straight_channel_radius_to_the_nuclei_A": 2.31, "cell_moment_muB": {"r²SCAN+rVV10": 0.0, "HSE06+rVV10": 0.0, "rev-vdW-DF2": 0.0, "RPBE": 0.0}, "highest_filled_and_lowest_empty_level_from_the_upper_vacuum_eV": {"r²SCAN+rVV10": [-6.32, -4.19], "HSE06+rVV10": [-6.59, -4.11]}}, "free_atom_moment_muB": {"r²SCAN+rVV10": 5.0, "HSE06+rVV10": 5.0, "rev-vdW-DF2": 5.0, "RPBE": 5.0}, "outcome": "A trap lies on the path, out of which the atom has to climb about 1.3 eV in r²SCAN+rVV10, more than the barrier from above. The highest hop stays outside the sheet, on one face, so the crossing itself is easier than the barrier.", "energies": {"barrier_from_above_eV": {"r²SCAN+rVV10": 0.15, "HSE06+rVV10": 0.12, "rev-vdW-DF2": 0.2, "RPBE": 0.17}, "binding_energy_eV": {"r²SCAN+rVV10": 2.83, "HSE06+rVV10": 2.6, "rev-vdW-DF2": 2.96, "RPBE": 2.37}, "top_over_the_free_atom_eV": {"r²SCAN+rVV10": -1.3, "HSE06+rVV10": -1.24, "rev-vdW-DF2": -1.66, "RPBE": -1.1}, "top_over_the_deepest_minimum_eV": {"r²SCAN+rVV10": 1.53, "HSE06+rVV10": 1.36, "rev-vdW-DF2": 1.3, "RPBE": 1.28}, "deepest_minimum_over_the_solid_metal_eV": {"r²SCAN+rVV10": 2.09}, "top_over_the_solid_metal_eV": {"r²SCAN+rVV10": 3.61}}, "agreement": {"barrier_from_above": "The 4 functionals span 0.08 eV (53% of r²SCAN+rVV10's value), and agree on the sign.", "binding_energy": "The 4 functionals span 0.59 eV (21% of r²SCAN+rVV10's value), and agree on the sign.", "top_over_the_free_atom": "The 4 functionals span 0.56 eV (43% of r²SCAN+rVV10's value), and agree on the sign."}, "landing_from_above": {"height_A": 4.16, "nearest_neighbours_A": {"Se": [2.58, 2.61, 2.61], "In": [2.85]}, "guest_hirshfeld_moment_muB": 3.49, "guest_bader_charge_e": 0.85, "largest_move_of_a_sheet_atom_A": 0.3, "cell_moment_muB": {"r²SCAN+rVV10": 5.0, "HSE06+rVV10": 5.0, "rev-vdW-DF2": 4.54, "RPBE": 4.87}, "about_the_moments": "On the finer k-mesh r²SCAN+rVV10 gives the cell 4.78 μB, so these moments, and the splitting of any levels, come partly from the coarser one.", "highest_filled_and_lowest_empty_level_from_the_upper_vacuum_eV": {"r²SCAN+rVV10": [-4.08, -3.92], "HSE06+rVV10": [-4.06, -3.85]}}, "deepest_minimum": {"height_A": 0.0, "nearest_neighbours_A": {"Se": [2.62, 2.62], "In": [2.85, 2.85, 2.85, 2.85, 2.85, 2.85]}, "guest_hirshfeld_moment_muB": 3.22, "guest_bader_charge_e": 0.57, "largest_move_of_a_sheet_atom_A": 0.16, "cell_moment_muB": {"r²SCAN+rVV10": 5.0, "HSE06+rVV10": 5.0, "rev-vdW-DF2": 5.0, "RPBE": 5.0}, "highest_filled_and_lowest_empty_level_from_the_upper_vacuum_eV": {"r²SCAN+rVV10": [-4.73, -4.24], "HSE06+rVV10": [-4.75, -4.16]}}, "top_of_the_path": {"height_A": 4.3, "nearest_neighbours_A": {"Se": [2.55, 2.55]}, "guest_hirshfeld_moment_muB": 3.73, "guest_bader_charge_e": 0.74, "largest_move_of_a_sheet_atom_A": 0.16, "cell_moment_muB": {"r²SCAN+rVV10": 5.0, "HSE06+rVV10": 5.0, "rev-vdW-DF2": 3.03, "RPBE": 3.28}, "about_the_moments": "On the finer k-mesh r²SCAN+rVV10 gives the cell 4.77 μB, so these moments, and the splitting of any levels, come partly from the coarser one.", "highest_filled_and_lowest_empty_level_from_the_upper_vacuum_eV": {"r²SCAN+rVV10": [-3.91, -3.85], "HSE06+rVV10": [-3.91, -3.75]}, "energy_of_bending_the_sheet_alone_eV": 0.16}, "path": {"about": "From above to below, in r²SCAN+rVV10, without the finer mesh. Energies count from the landing from above, and the images' include the smearing's entropy.", "steps": [{"minimum_eV": 0.0, "height_A": 4.16, "nearest_neighbours_A": {"Se": [2.58, 2.61, 2.61], "In": [2.85]}}, {"hop": "climbed", "top_eV": 0.17, "images_height_A": [4.16, 4.3, 3.95, 3.31, 3.05, 3.2], "images_eV": [0.0, 0.17, 0.05, -0.35, -0.72, -0.68], "images_cell_moment_muB": [5.0, 5.0, 5.0, 3.0, 3.0, 3.0]}, {"minimum_eV": -0.68, "height_A": 3.2, "nearest_neighbours_A": {"Se": [2.34, 2.66, 2.66], "In": [2.73, 2.73]}}, {"hop": "climbed", "top_eV": 0.03, "images_height_A": [3.2, 3.0, 2.32, 1.64, 1.47, 0.9, 0.41, 0.02, 0.0], "images_eV": [-0.68, -0.69, 0.03, -0.41, -0.44, -0.25, -0.36, -0.87, -1.15], "images_cell_moment_muB": [3.0, 3.0, 3.0, 3.0, 3.0, 3.0, 3.0, 3.0, 5.0], "its_dips_relaxed": [{"minimum_eV": -0.48, "height_A": 1.58, "nearest_neighbours_A": {"Se": [2.52, 2.52, 2.76], "In": [2.58, 2.82, 2.9, 2.9]}}]}, {"minimum_eV": -1.15, "height_A": 0.0, "nearest_neighbours_A": {"Se": [2.62, 2.62], "In": [2.85, 2.85, 2.85, 2.85, 2.85, 2.85]}}, {"hop": "a copy of another by symmetry", "top_eV": 0.03, "images_height_A": [-0.0, -0.02, -0.41, -0.9, -1.47, -1.64, -2.32, -3.0, -3.2], "images_eV": [-1.15, -0.87, -0.36, -0.25, -0.44, -0.41, 0.03, -0.69, -0.68], "images_cell_moment_muB": [5.0, 3.0, 3.0, 3.0, 3.0, 3.0, 3.0, 3.0, 3.0], "its_dips_relaxed": [{"minimum_eV": -0.48, "height_A": -1.58, "nearest_neighbours_A": {"Se": [2.52, 2.52, 2.76], "In": [2.58, 2.82, 2.9, 2.9]}}]}, {"minimum_eV": -0.68, "height_A": -3.2, "nearest_neighbours_A": {"Se": [2.34, 2.66, 2.66], "In": [2.73, 2.73]}}, {"hop": "a copy of another by symmetry", "top_eV": 0.17, "images_height_A": [-3.2, -3.05, -3.31, -3.95, -4.3, -4.16], "images_eV": [-0.68, -0.72, -0.35, 0.05, 0.17, 0.0], "images_cell_moment_muB": [3.0, 3.0, 3.0, 5.0, 5.0, 5.0]}, {"minimum_eV": 0.0, "height_A": -4.16, "nearest_neighbours_A": {"Se": [2.58, 2.61, 2.61], "In": [2.85]}}]}, "structures": {"about": "Cartesian positions in Å, from r²SCAN+rVV10, of the guest and of 24 of the sheet's atoms about its way.", "cell": [[16.03, 0.0, 0.0], [-8.015, 13.882, 0.0], [0.0, 0.0, 19.0]], "empty": ["In 0.00 2.31 1.39", "In 0.00 2.31 -1.39", "Se 2.00 1.16 2.67", "Se 2.00 1.16 -2.67", "Se 0.00 4.63 2.67", "Se 0.00 4.63 -2.67", "In 2.00 -1.16 1.39", "In 2.00 -1.16 -1.39", "Se 4.01 -2.31 2.67", "Se 4.01 -2.31 -2.67", "In 4.01 2.31 1.39", "In 4.01 2.31 -1.39", "Se -4.01 -2.31 2.67", "Se -4.01 -2.31 -2.67", "In -4.01 2.31 1.39", "In -4.01 2.31 -1.39", "Se -2.00 1.16 2.67", "Se -2.00 1.16 -2.67", "In 0.00 -4.63 1.39", "In 0.00 -4.63 -1.39", "In -2.00 -1.16 1.39", "In -2.00 -1.16 -1.39", "Se 0.00 -2.31 2.67", "Se 0.00 -2.31 -2.67"], "landing_from_above": ["V -0.04 2.29 3.95", "In 0.02 2.32 1.10", "In 0.00 2.32 -1.67", "Se 1.93 1.17 2.65", "Se 2.06 1.12 -2.74", "Se -0.03 4.56 2.65", "Se -0.01 4.69 -2.74", "In 2.02 -1.21 1.40", "In 2.00 -1.18 -1.41", "Se 4.02 -2.32 2.70", "Se 4.03 -2.32 -2.66", "In 4.01 2.33 1.39", "In 4.01 2.31 -1.41", "Se -3.99 -2.30 2.69", "Se -4.01 -2.32 -2.65", "In -4.03 2.38 1.40", "In -4.01 2.33 -1.41", "Se -1.96 1.18 2.64", "Se -2.06 1.12 -2.73", "In 0.00 -4.65 1.42", "In 0.00 -4.63 -1.38", "In -1.96 -1.21 1.40", "In -1.99 -1.17 -1.41", "Se 0.02 -2.33 2.70", "Se 0.00 -2.33 -2.68"], "deepest_minimum": ["V 2.01 1.16 0.00", "In -0.13 2.39 1.42", "In -0.13 2.39 -1.43", "Se 2.00 1.16 2.62", "Se 2.00 1.16 -2.62", "Se -0.01 4.67 2.72", "Se -0.01 4.67 -2.72", "In 2.00 -1.31 1.43", "In 2.01 -1.31 -1.43", "Se 4.04 -2.34 2.72", "Se 4.04 -2.34 -2.72", "In 4.14 2.39 1.43", "In 4.14 2.39 -1.43", "Se -4.00 -2.31 2.65", "Se -4.00 -2.31 -2.65", "In -4.01 2.30 1.39", "In -4.01 2.30 -1.39", "Se -2.04 1.14 2.72", "Se -2.04 1.14 -2.72", "In -0.01 -4.63 1.39", "In -0.01 -4.62 -1.39", "In -1.98 -1.15 1.40", "In -1.98 -1.14 -1.39", "Se -0.03 -2.34 2.72", "Se -0.03 -2.34 -2.72"], "top_of_the_path": ["V 0.00 1.09 4.22", "In 0.00 2.37 1.25", "In 0.00 2.32 -1.53", "Se 1.97 1.13 2.60", "Se 2.03 1.14 -2.70", "Se 0.00 4.59 2.67", "Se 0.00 4.66 -2.71", "In 2.00 -1.24 1.35", "In 2.00 -1.19 -1.44", "Se 4.01 -2.32 2.68", "Se 4.03 -2.33 -2.68", "In 4.07 2.38 1.39", "In 4.01 2.32 -1.41", "Se -4.01 -2.32 2.68", "Se -4.03 -2.33 -2.68", "In -4.07 2.38 1.39", "In -4.01 2.32 -1.41", "Se -1.97 1.13 2.60", "Se -2.03 1.14 -2.70", "In 0.00 -4.63 1.43", "In 0.00 -4.63 -1.37", "In -2.00 -1.24 1.35", "In -2.00 -1.19 -1.44", "Se 0.00 -2.29 2.70", "Se 0.00 -2.34 -2.71"]}, "run_times": ["relaxation with r²SCAN+rVV10 in our DFT code (4 atoms): 9 s on 8 vCPUs (AMD EPYC).", "starting structures, relaxed by the learned potential PET-MAD-S 1.6 (64 atoms): 29 s on 4 vCPUs (AMD EPYC).", "r²SCAN+rVV10 relaxations in our DFT code, with searches for lower electronic states, 18 runs (64 to 65 atoms): 48 to 1,727 s each on 16 vCPUs (AMD EPYC, Intel Xeon).", "a search for resting places and paths, by the learned potential PET-MAD-S 1.6 (65 atoms): 574 s on 8 vCPUs (Intel Xeon).", "r²SCAN+rVV10 climbing elastic band in our DFT code, with a search for lower electronic states at its top, 10 runs (65 atoms): 1,013 to 8,731 s each on 16 vCPUs (AMD EPYC, Intel Xeon).", "single points in our DFT code, with searches for lower electronic states, by r²SCAN+rVV10, rev-vdW-DF2, RPBE, 5 runs (1 to 65 atoms): 73 to 2,292 s each on 16 vCPUs (AMD EPYC, Intel Xeon).", "HSE06+rVV10 single point in our DFT code, started from r²SCAN+rVV10's, with searches for lower electronic states, 3 runs (65 atoms): 26 to 50 s each on one H100.", "single points in our DFT code, with searches for lower electronic states, by r²SCAN+rVV10 (64 atoms): 39 s on 16 vCPUs (AMD EPYC).", "HSE06+rVV10 single point in our DFT code, started from r²SCAN+rVV10's, with searches for lower electronic states, 2 runs (1 to 64 atoms): 24 to 27 s each on one H200.", "r²SCAN+rVV10 relaxation of the solid metal in our DFT code (1 atoms): 11 s on 8 vCPUs (AMD EPYC)."]}